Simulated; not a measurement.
{"formula": "AlTi2O5", "space_group": "Cmcm", "property": "surface energy and work function", "of": {"face": "(0 2 3)", "termination": "O, with 2 O at 0.59 Å beneath it as cut"}, "method": {"name": "r²SCAN on a slab", "program": "dft", "known_error": "In our r²SCAN tests on four faces of Fe and Ni, work functions were 0.25 to 1.0 eV too low, and Fe's mean surface energy matched measurement; other magnets' are untested."}, "notes": ["The slab was started in the crystal's magnetic order, and no other was tried at the face.", "The surface stress is rough: in our test on one face of a metal, it went from 0.8 to 1.9 N/m with the mesh and the thickness.", "The moments are sizes, for each element's outermost atoms, however deep those lie. Each is within a sphere whose radius is about 0.4 of its atom's shortest bond, so a change in that bond at the face changes the value by that alone.", "The cut parts a slightly buckled plane of atoms, and a face that ends in the whole plane can have very different values.", "The cut breaks 9.3 Ti–O (1.95 to 2.30 Å) and 6.2 Al–O (1.84 to 1.98 Å) bonds per nm², for the two new faces together.", "The slab's atoms weren't shaken in DFT, so any distortion that orders the orbitals at the face may have been missed. In our tests with a U on six faces whose ions have a choice of orbitals, shaking lowered two surface energies, by 12 and 23%.", "The slab is bare and stoichiometric. A learned potential (PET-OMat) chose its cut and starting positions, from which r²SCAN relaxed it. A reconstruction may have been missed, and no other thickness was tried.", "The remaining notes are on the crystal's structure and ground state.", "Without a U, r²SCAN can turn an insulating oxide or halide with moments into a metal.", "r²SCAN can give a metal moments that are too large, or that the real one lacks, and can choose the wrong order."], "caution": "Some of these results are doubtful; see the notes after them.", "structure": {"cell": {"a": 3.714, "b": 9.712, "c": 9.615}, "sites": [["Al", "4c", 0, 0.1915, 0.25], ["Ti", "8f", 0, 0.1319, 0.5693], ["O", "4c", 0, 0.7415, 0.25], ["O", "8f", 0, 0.0542, 0.1182], ["O", "8f", 0, 0.3127, 0.085]], "relaxed_in": "r²SCAN", "starting_structure": "a calculated one from the Alexandria database", "slab": {"atoms": 64, "thickness_A": 10.7, "surface_cell": {"a": 3.71, "b": 17.55, "gamma": 83.9}}}, "values": {"surface_energy_J_per_m2": 0.95, "work_function_eV": 3.58, "tensile_surface_stress_averaged_over_directions_N_per_m": 2.8, "outer_atoms_move_out_from_slab_middle_A": {"O": -0.06}, "moment_within_spheres_of_topmost_atoms_μB": {"Ti": 0.22}, "their_moment_within_spheres_in_the_crystal_μB": {"Ti": 0.34}}, "ground_state": {"method": "r²SCAN", "program": "dft", "energy_above_hull_meV_per_atom": 28, "magnetic_order": "ferromagnetic"}, "notes_on_the_results": {"notes": ["In r²SCAN+U (U = 1.4 eV on Ti) the crystal has a gap of 0.19 eV. Here it's relaxed and cut without the U, which our slabs keep only for closed shells, or for magnets with a clear gap. The slab's d or f electrons may still have settled in other orbitals than the crystal's, which isn't checked directly."]}, "run_times": {"this_property": ["The learned potential PET-OMat, first guess at the structure, which DFT may not use (16 atoms): 14 s on 4 vCPUs (AMD EPYC).", "The learned potential PET-OMat, screening and relaxations of candidate slabs, 4 runs: from 44 s (at most 96 atoms, 1 face) to 4.5 min (at most 96 atoms, 14 faces) on 16 vCPUs (Intel Xeon), summing to 9.4 min.", "r²SCAN relaxation in a fixed cell, 4 runs (spin-polarised, cell with vacuum): from 77 s (32 atoms, 100 k-points, 8 steps) to 6.9 min (64 atoms, 40 k-points, 8 steps) on 16 vCPUs (AMD EPYC), summing to 16 min.", "r²SCAN single point, 8 runs (spin-polarised): from 34 s (16 atoms, 1,575 k-points) to 5.1 min (64 atoms, 90 k-points, cell with vacuum) on 16 vCPUs (AMD EPYC), summing to 20 min.", "Together these used 12 vCPU-hours.", "These runs were for 4 cuts of its faces together."]}}